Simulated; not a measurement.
{"what": "The passage of one Ta atom through monolayer 1H-MoS₂ with no defect.", "series": ["Metals through monolayer 1H-MoS₂ with no defect (the metal changes)", "Ta through monolayer 1H-MoS₂ with no defect, under biaxial tension (the strain changes)", "Ta through openings in monolayer 1H-MoS₂ (the opening changes)", "Ta through sheets with no defect (the sheet changes)"], "method": "Plane-wave PAW DFT in our DFT code, with a smooth cutoff about 450 eV, Gaussian smearing of 0.01 eV, a dipole correction and a search for lower electronic states at each minimum and top. Structures, and every value that names no other method, are from r²SCAN+rVV10 on Γ alone, at its own lattice constant. The values of HSE06+rVV10, rev-vdW-DF2, RPBE are single points at those structures, and not their own minima or saddles. HSE06's rVV10 has our DFT code's own fitted damping. RPBE has no dispersion. Each value under energies includes the change that r²SCAN+rVV10 gave on a Γ-centred 3×3 k-mesh. The periodic cell is neutral, with one guest, and the sheet free-standing, with no substrate, metal film or field. Energies are static, with no zero-point or thermal terms, and with collinear spin and no spin–orbit coupling.", "search": "The learned potential PET-MAD-S 1.6 proposed the structures: it dropped the atom on up to ten spots of each face (or of one, where they're alike) and put it at 16 random places in the sheet, all within 2.4 Å of the cell's middle, and relaxed 8 ways through, of which 2 had their minima relaxed in DFT. The minima and tops given here were then relaxed in r²SCAN+rVV10, with every atom free and the cell fixed, the tops by a climbing elastic band. The atom was also dropped on any of the usual sites that those lacked in r²SCAN+rVV10 itself. The path is the lowest over all those hops, which may be joined through copies by symmetry. Hops that looked far lower than the highest weren't climbed. No path was tried on which the atom stays behind in place of one of the sheet's, so a lower route may exist. As the faces are alike, r²SCAN+rVV10 also climbed a band, with no proposal, from one or more of the stops on the lowest path found until then to the same stop turned over, so that the way out could be a copy of the way in.", "lab_check": "The barriers are unchecked, as we found no measured one for a metal's passage through a known opening. Against related measurements, mostly on supported sheets or bulk crystals, r²SCAN+rVV10 missed two of our marks. Taking a top under the free atom's energy plus 0.3 eV as passable, it gave 4 of 5 reported outcomes (3 of them inferred with DFT's help), but not the only one that was blocked, Au at bilayer silica. For K on graphene it gave a binding 46% (0.46 eV) stronger, and a height just over 7% lower, than those on graphite, against marks of 25% and 7%. It met our marks on 6 bond lengths in graphene's holes (1.2% off on average; 4 are EXAFS fits of N-doped carbon powders) and on adatoms' sites and magnetism (5 of 6 right, but not Co's site).", "known_errors": "The search can miss a lower path or minimum. A second one, with other random starts and twice the effort, moved 5 of 58 random cases' barriers by over 0.1 eV: one down by 0.4 eV (53%), and four up by 8 to 14%. Another learned potential led DFT to a barrier over 0.1 eV lower in 2 of 27 (by 4 to 5%), and to such a deeper minimum in 1 of 28 (by 7% of its binding). Cells about twice as large moved 10 barriers by 0.05 eV on average (1.5% of their mean, but 45% of the smallest), and their binding energies by up to 7%, though the cases that depend most on the k-mesh weren't among them. In 4 cases VASP, on the same structures, differed by up to 0.02 eV in the barrier (at most 8%) and up to 0.13 eV in the binding energy (29% of that one).", "definitions": "A minimum counts if the guest has pulled none of the sheet's atoms from its place, or else only where no other was found. A landing is the lowest such one that an atom dropped from that side relaxed into, which can lie within the sheet, or at which the proposed paths stopped at over 2.1 Å from the middle on that side, if the way from there has the same top. A barrier is the path's top over that landing, so it leaves out the energy to get away again afterwards. The binding energy is the free atom's and the empty sheet's, less that of the deepest minimum that counts, which needn't lie on the path. A height is over the sheet's middle plane, as that lies about the atom. The solid metal is bcc Ta.", "empty_sheet": {"cell": "Mo27S54", "unstrained_lattice_constant_A": 3.172, "faces_are_alike": true, "widest_straight_channel_radius_to_the_nuclei_A": 1.83, "cell_moment_muB": {"r²SCAN+rVV10": 0.0, "HSE06+rVV10": 0.0, "rev-vdW-DF2": 0.0, "RPBE": 0.0}, "highest_filled_and_lowest_empty_level_from_the_upper_vacuum_eV": {"r²SCAN+rVV10": [-6.17, -4.39], "HSE06+rVV10": [-6.45, -4.27]}}, "free_atom_moment_muB": {"r²SCAN+rVV10": 3.0, "HSE06+rVV10": 3.0, "rev-vdW-DF2": 3.0, "RPBE": 3.0}, "outcome": "A trap lies on the path, out of which the atom has to climb about 3.2 eV in r²SCAN+rVV10, more than the barrier from above.", "energies": {"binding_energy_eV": {"r²SCAN+rVV10": 3.36, "HSE06+rVV10": 3.42, "rev-vdW-DF2": 3.41, "RPBE": 2.53}, "top_over_the_free_atom_eV": {"HSE06+rVV10": -1.9, "rev-vdW-DF2": -1.28, "RPBE": -0.13}, "top_over_the_deepest_minimum_eV": {"HSE06+rVV10": 1.53, "rev-vdW-DF2": 2.13, "RPBE": 2.4}, "deepest_minimum_over_the_solid_metal_eV": {"r²SCAN+rVV10": 4.95}, "top_over_the_solid_metal_eV": {"r²SCAN+rVV10": 6.91}}, "landing_from_above": {"height_A": 2.52, "nearest_neighbours_A": {"S": [2.22, 2.22, 2.23], "Mo": [3.13, 3.13, 3.14]}, "guest_hirshfeld_moment_muB": 0.78, "guest_bader_charge_e": 1.39, "largest_move_of_a_sheet_atom_A": 0.37, "cell_moment_muB": {"r²SCAN+rVV10": 1.0, "HSE06+rVV10": 1.0, "rev-vdW-DF2": 1.0, "RPBE": 1.0}, "highest_filled_and_lowest_empty_level_from_the_upper_vacuum_eV": {"r²SCAN+rVV10": [-4.99, -4.31], "HSE06+rVV10": [-5.21, -4.13]}}, "deepest_minimum": {"height_A": 1.72, "nearest_neighbours_A": {"S": [2.31, 2.31, 2.49, 2.65], "Mo": [2.4, 2.99, 2.99]}, "guest_hirshfeld_moment_muB": 0.23, "guest_bader_charge_e": 1.38, "sheet_bonds_opened": ["Mo–S from 2.40 to 3.61 Å", "Mo–S from 2.40 to 3.61 Å"], "largest_move_of_a_sheet_atom_A": 0.88, "cell_moment_muB": {"r²SCAN+rVV10": 1.0, "HSE06+rVV10": 1.0, "rev-vdW-DF2": 1.0, "RPBE": 1.0}, "highest_filled_and_lowest_empty_level_from_the_upper_vacuum_eV": {"r²SCAN+rVV10": [-4.88, -4.42], "HSE06+rVV10": [-5.17, -4.24]}}, "top_of_the_path": {"height_A": 0.0, "nearest_neighbours_A": {"Mo": [2.4, 2.4, 2.42], "S": [2.42, 2.42, 2.46, 2.46, 2.46, 2.46]}, "guest_hirshfeld_moment_muB": 0.01, "guest_bader_charge_e": 1.53, "largest_move_of_a_sheet_atom_A": 0.59, "cell_moment_muB": {"r²SCAN+rVV10": 1.0, "HSE06+rVV10": 1.0, "rev-vdW-DF2": 1.0, "RPBE": 1.0}, "highest_filled_and_lowest_empty_level_from_the_upper_vacuum_eV": {"r²SCAN+rVV10": [-5.01, -4.67], "HSE06+rVV10": [-5.3, -4.44]}, "energy_of_bending_the_sheet_alone_eV": 7.3}, "lower_minimum_with_an_atom_of_the_sheet_out_of_its_place": {"under_the_deepest_that_counts_eV": 1.98, "height_A": 2.06, "from_the_axis_A": 1.05, "nearest_neighbours_A": {"S": [2.18, 2.5, 2.5], "Mo": [2.69, 2.69, 3.22]}, "sheet_bonds_opened": ["Mo–S from 2.40 to 4.46 Å", "Mo–S from 2.40 to 4.45 Å", "Mo–S from 2.40 to 3.97 Å"]}, "path": {"about": "From above to below, in r²SCAN+rVV10, without the finer mesh. Energies count from the landing from above, and the images' include the smearing's entropy.", "steps": [{"minimum_eV": 0.0, "height_A": 2.52, "nearest_neighbours_A": {"S": [2.22, 2.22, 2.23], "Mo": [3.13, 3.13, 3.14]}}, {"hop": "climbed", "top_eV": 0.95, "images_height_A": [2.52, 2.57, 2.92, 2.98, 2.99], "images_eV": [0.0, 0.13, 0.95, 0.57, 0.17], "images_cell_moment_muB": [1.0, 1.0, 5.0, 5.0, 5.0]}, {"minimum_eV": 0.17, "height_A": 2.99, "nearest_neighbours_A": {"S": [2.35, 2.36, 2.36], "Mo": [3.01]}}, {"hop": "not climbed, as it looked far lower than the highest"}, {"minimum_eV": -0.26, "height_A": 1.72, "nearest_neighbours_A": {"S": [2.31, 2.31, 2.49, 2.65], "Mo": [2.4, 2.99, 2.99]}}, {"hop": "climbed", "top_eV": 0.51, "images_height_A": [1.71, 1.31, 1.09, 1.04, 0.83], "images_eV": [-0.26, 0.51, 0.42, 0.4, 0.42], "images_cell_moment_muB": [1.0, 1.0, 1.0, 1.0, 1.0]}, {"minimum_eV": 0.42, "height_A": 0.83, "nearest_neighbours_A": {"S": [2.32, 2.34, 2.58, 2.62, 2.76, 2.9], "Mo": [2.54, 2.73, 2.75, 3.37]}}, {"hop": "climbed", "top_eV": 1.68, "images_height_A": [0.83, 0.33, 0.16, 0.0, 0.19, 0.01, 0.03, -0.22, -0.83], "images_eV": [0.42, 1.36, 1.54, 1.68, 1.58, 1.51, 0.99, 1.49, 0.42], "images_cell_moment_muB": [1.0, 1.0, 1.0, 1.0, 1.0, 1.0, 1.0, 1.0, 1.0], "its_dips_relaxed": [{"minimum_eV": 0.9, "height_A": 0.0, "nearest_neighbours_A": {"S": [2.37, 2.37, 2.54, 2.54, 2.62, 2.62], "Mo": [2.48, 2.58, 2.61, 3.39]}}]}, {"minimum_eV": 0.42, "height_A": -0.83, "nearest_neighbours_A": {"S": [2.32, 2.34, 2.58, 2.62, 2.76, 2.9], "Mo": [2.54, 2.73, 2.75, 3.37]}}, {"hop": "a copy of another by symmetry", "top_eV": 0.51, "images_height_A": [-0.83, -1.06, -1.31, -1.7, -1.73, -1.92, -2.06], "images_eV": [0.42, 0.43, 0.51, -0.25, -0.74, -1.36, -2.24], "images_cell_moment_muB": [1.0, 1.0, 1.0, 1.0, 1.0, 1.0, 1.0]}, {"minimum_eV": -2.24, "height_A": -2.06, "nearest_neighbours_A": {"S": [2.18, 2.5, 2.5], "Mo": [2.69, 2.69, 3.22]}}, {"hop": "not climbed, as it looked far lower than the highest"}, {"minimum_eV": 0.17, "height_A": -2.99, "nearest_neighbours_A": {"S": [2.35, 2.36, 2.36], "Mo": [3.01]}}, {"hop": "a copy of another by symmetry", "top_eV": 0.95, "images_height_A": [-2.99, -2.98, -2.92, -2.57, -2.52], "images_eV": [0.17, 0.57, 0.95, 0.13, 0.0], "images_cell_moment_muB": [5.0, 5.0, 5.0, 1.0, 1.0]}, {"minimum_eV": 0.0, "height_A": -2.52, "nearest_neighbours_A": {"S": [2.22, 2.22, 2.23], "Mo": [3.13, 3.13, 3.14]}}], "higher_paths_tops_eV": [1.82, 1.99]}, "structures": {"about": "Cartesian positions in Å, from r²SCAN+rVV10, of the guest and of 24 of the sheet's atoms about its way.", "cell": [[14.276, 8.242, 0.0], [-14.276, 8.242, 0.0], [0.0, 0.0, 17.0]], "empty": ["Mo 4.76 -0.92 0.00", "Mo 3.17 1.83 0.00", "S 4.76 0.92 1.56", "S 4.76 0.92 -1.56", "Mo 0.00 1.83 0.00", "S 1.59 0.92 1.56", "S 1.59 0.92 -1.56", "S 0.00 3.66 1.56", "S 0.00 3.66 -1.56", "Mo 1.59 4.58 0.00", "S 3.17 3.66 1.56", "S 3.17 3.66 -1.56", "Mo 0.00 -3.66 0.00", "Mo -1.59 -0.92 0.00", "S 0.00 -1.83 1.56", "S 0.00 -1.83 -1.56", "Mo 1.59 -0.92 0.00", "S 3.17 -1.83 1.56", "S 3.17 -1.83 -1.56", "S -3.17 -1.83 1.56", "S -3.17 -1.83 -1.56", "Mo -3.17 1.83 0.00", "S -1.59 0.92 1.56", "S -1.59 0.92 -1.56"], "landing_from_above": ["Ta 0.00 -0.01 2.63", "Mo 4.77 -0.91 -0.01", "Mo 3.22 1.86 0.03", "S 4.82 0.92 1.55", "S 4.76 0.92 -1.56", "Mo 0.00 1.79 0.06", "S 1.79 1.03 1.80", "S 1.59 0.92 -1.47", "S 0.00 3.68 1.55", "S 0.00 3.61 -1.52", "Mo 1.60 4.58 -0.01", "S 3.21 3.72 1.56", "S 3.17 3.66 -1.56", "Mo 0.00 -3.71 0.04", "Mo -1.56 -0.89 0.06", "S 0.00 -2.08 1.84", "S 0.00 -1.83 -1.46", "Mo 1.56 -0.89 0.06", "S 3.19 -1.84 1.55", "S 3.13 -1.81 -1.52", "S -3.19 -1.84 1.56", "S -3.13 -1.81 -1.52", "Mo -3.22 1.86 0.03", "S -1.79 1.03 1.81", "S -1.59 0.91 -1.47"], "deepest_minimum": ["Ta 0.00 0.98 1.74", "Mo 4.83 -0.93 0.00", "Mo 3.27 1.82 0.05", "S 4.95 0.92 1.52", "S 4.81 0.91 -1.57", "Mo 0.00 1.88 -0.49", "S 2.28 0.73 2.07", "S 1.76 0.82 -1.56", "S 0.00 3.45 1.36", "S 0.00 3.88 -1.75", "Mo 1.61 4.57 -0.07", "S 3.19 3.69 1.53", "S 3.20 3.62 -1.58", "Mo 0.00 -3.59 0.13", "Mo -1.76 -0.88 0.19", "S 0.00 -1.66 1.75", "S 0.00 -1.70 -1.31", "Mo 1.76 -0.88 0.19", "S 3.33 -1.91 1.63", "S 3.18 -1.83 -1.50", "S -3.34 -1.91 1.63", "S -3.18 -1.83 -1.50", "Mo -3.27 1.82 0.05", "S -2.27 0.73 2.07", "S -1.75 0.82 -1.56"], "top_of_the_path": ["Ta 0.04 0.02 0.00", "Mo 4.89 -0.99 0.00", "Mo 3.22 1.86 0.00", "S 4.78 0.89 1.55", "S 4.78 0.89 -1.55", "Mo 0.02 2.42 0.00", "S 1.64 0.95 1.56", "S 1.64 0.95 -1.56", "S 0.00 3.97 1.68", "S 0.00 3.97 -1.68", "Mo 1.59 4.73 0.00", "S 3.16 3.70 1.55", "S 3.16 3.70 -1.55", "Mo -0.01 -3.70 0.00", "Mo -2.06 -1.19 0.00", "S -0.07 -1.87 1.56", "S -0.07 -1.87 -1.56", "Mo 2.11 -1.19 0.00", "S 3.44 -1.99 1.68", "S 3.44 -1.98 -1.68", "S -3.43 -1.98 1.67", "S -3.43 -1.98 -1.67", "Mo -3.21 1.85 0.00", "S -1.66 0.87 1.56", "S -1.66 0.87 -1.56"]}, "run_times": ["relaxation with r²SCAN+rVV10 in our DFT code (3 atoms): 6 s on 8 vCPUs (AMD EPYC).", "starting structures, relaxed by the learned potential PET-MAD-S 1.6 (81 atoms): 48 s on 4 vCPUs (AMD EPYC).", "r²SCAN+rVV10 relaxations in our DFT code, with searches for lower electronic states, 17 runs (81 to 82 atoms): 88 to 1,242 s each on 16 vCPUs (AMD EPYC, Intel Xeon).", "a search for resting places and paths, by the learned potential PET-MAD-S 1.6 (82 atoms): 2,127 s on 8 vCPUs (AMD EPYC).", "r²SCAN+rVV10 climbing elastic band in our DFT code, with a search for lower electronic states at its top, 8 runs (82 atoms): 1,166 to 3,156 s each on 16 vCPUs (AMD EPYC, Intel Xeon).", "single points in our DFT code, with searches for lower electronic states, by r²SCAN+rVV10, rev-vdW-DF2, RPBE, 5 runs (1 to 82 atoms): 84 to 1,391 s each on 16 vCPUs (AMD EPYC, Intel Xeon).", "HSE06+rVV10 single point in our DFT code, started from r²SCAN+rVV10's, with searches for lower electronic states, 4 runs (1 to 82 atoms): 16 to 47 s each on one H200.", "HSE06+rVV10 single point in our DFT code, started from r²SCAN+rVV10's, with searches for lower electronic states (82 atoms): 64 s on one H100.", "single points in our DFT code, with searches for lower electronic states, by r²SCAN+rVV10 (81 atoms): 166 s on 16 vCPUs (Intel Xeon).", "r²SCAN+rVV10 relaxation of the solid metal in our DFT code (1 atoms): 20 s on 8 vCPUs (AMD EPYC)."]}